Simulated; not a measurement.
{"formula": "Rb3Ca2I2Cl5", "space_group": "I4/mmm", "property": "spin–orbit splittings at the band edges", "method": {"name": "r²SCAN with spin–orbit coupling", "program": "dft", "known_error": "In our tests on 11 semiconductors with no atom heavier than tellurium, r²SCAN's split-off energies were typically 5% under the measured ones (in Carrier and Wei, arXiv:cond-mat/0403409), while its gaps are usually too narrow, and its spin splittings have had only one test against measurement (Sakano et al., arXiv:1205.3005)."}, "notes": ["The bands, and so the gap, were made self-consistent with spin–orbit coupling, with no atom moved.", "The crystal has an inversion, which with time reversal keeps every level twofold, so no band's spins are split.", "The remaining notes are on the crystal's structure and ground state.", "The gap of a halide in r²SCAN+rVV10 is typically 25 to 35% too narrow, by our tests.", "With spin–orbit coupling a gap in r²SCAN+rVV10 is usually too narrow, so it needn't be nearer the real one than the gap without."], "values": {"r²SCAN_gap_without_the_coupling_eV": 4.89, "r²SCAN_gap_with_the_coupling_eV": 4.59, "valence_top_at": "Γ", "conduction_bottom_at": "Γ", "valence_spin_splitting_meV": 0, "valence_spin_splitting_coefficient_α_eV_Å": 0, "conduction_spin_splitting_meV": 0, "conduction_spin_splitting_coefficient_α_eV_Å": 0}, "structure": {"cell": {"a": 5.332, "c": 28.798}, "sites": [["Rb", "2a", 0, 0, 0], ["Rb", "4e", 0, 0, 0.1732], ["Ca", "4e", 0, 0, 0.407], ["I", "4e", 0, 0, 0.3], ["Cl", "2b", 0, 0, 0.5], ["Cl", "8g", 0, 0.5, 0.0897]], "relaxed_in": "r²SCAN+rVV10", "starting_structure": "a guess, made by putting other elements into another crystal's structure, and relaxing or resizing it with learned potentials"}, "ground_state": {"method": "r²SCAN+rVV10", "program": "dft", "energy_above_hull_meV_per_atom": 7, "magnetic_order": "none"}, "notes_on_the_results": {"notes": ["Without the coupling, neither edge is a threefold level that lies clear of the other bands, so no split-off energy is given."]}, "run_times": {"this_property": ["r²SCAN single point, 2 runs (12 atoms): 13 s (25 k-points) and 25 s (100 k-points) on 4 vCPUs (Intel Xeon).", "r²SCAN single point with band energies, 2 runs (12 atoms, 25 k-points): 17 s (bands at 3 k-points) and 34 s (bands at 29 k-points) on 4 vCPUs (Intel Xeon).", "r²SCAN+SOC single point with band energies (12 atoms, 25 k-points, with a search for the band edges over many further k-points): 15 s on 16 vCPUs (Intel Xeon).", "Together these used 9.9 vCPU-minutes."]}}